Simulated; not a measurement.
{"formula": "Ag2MgSnTe4", "space_group": "I-42m", "property": "dielectric response", "method": {"name": "r²SCAN perturbation theory for the field, and r²SCAN+rVV10 finite displacements for the vibrations, at 0 K", "program": "dft"}, "notes": ["In our tests on crystals that have gaps under 1.5 eV and no Pb or Bi, the electronic permittivity was up to 40% off.", "The indices and the reflectance, at normal incidence, hold well below the gap and above the vibrations, and the polarisability is by Clausius and Mossotti's relation. A single permittivity is a mean over directions, and the single index and the reflectance follow from the mean electronic permittivity. The principal indices are listed lowest first, and the birefringence is their spread.", "Tensors have x along a and y in the plane of a and b, and a Born tensor is that of the atom at its site's listed position, with a row for each direction of the field.", "The listed frequencies are harmonic, at Γ and transverse, with each degenerate set given once. Stability away from Γ wasn't calculated.", "The static permittivity is for a cell that keeps its shape, so it leaves out any part from a piezoelectric strain.", "The remaining notes are on the crystal's structure and ground state.", "The ground state's two gaps alone don't show whether spin–orbit coupling has inverted the bands.", "r²SCAN+rVV10 puts Cu's and Ag's filled d levels too high, so such a compound's gap is typically 0.6 to 1.1 eV too narrow, and can close.", "With spin–orbit coupling a gap in r²SCAN+rVV10 is usually too narrow, unless the bands are inverted, so it needn't be nearer the real one than the gap without."], "caution": "Some of these results are doubtful; see the notes after them.", "values": {"static_permittivity": 11.5, "electronic_permittivity": 9.54, "ionic_permittivity": 1.93, "refractive_index": 3.09, "principal_refractive_indices": [3.031, 3.031, 3.201], "birefringence": 0.17, "reflectance_below_the_gap": 0.261, "electronic_polarisability_Å3_per_formula_unit": 46.7, "static_permittivity_tensor": [[11.4, 0, 0], [0, 11.4, 0], [0, 0, 11.7]], "electronic_permittivity_tensor": [[9.19, 0, 0], [0, 9.19, 0], [0, 0, 10.2]], "born_charges_e": [{"site": "Ag", "mean": 1.12, "tensor": [[1.14, -0.16, 0], [0.16, 1.14, 0], [0, 0, 1.07]]}, {"site": "Mg", "mean": 2.04, "tensor": [[2.35, 0, 0], [0, 2.35, 0], [0, 0, 1.42]]}, {"site": "Sn", "mean": 2.69, "tensor": [[2.57, 0, 0], [0, 2.57, 0], [0, 0, 2.93]]}, {"site": "Te", "mean": -1.74, "tensor": [[-1.8, -0.6, -0.17], [-0.6, -1.8, -0.17], [0.2, 0.2, -1.62]]}], "infrared_active_frequencies_cm-1": [27, 52, 63, 108, 120, 134, 176, 182, 229, 255], "permittivity_that_each_adds": [0.02, 0.01, 0.01, 0.17, 0.04, 0.36, 0.41, 0.16, 0.62, 0.14], "other_optical_frequencies_cm-1": [32, 119, 119, 133, 150], "highest_polar_longitudinal_frequency_cm-1": 260}, "structure": {"cell": {"a": 6.396, "c": 12.93}, "sites": [["Ag", "4d", 0, 0.5, 0.25], ["Mg", "2a", 0, 0, 0], ["Sn", "2b", 0, 0, 0.5], ["Te", "8i", 0.2478, 0.2478, 0.3726]], "relaxed_in": "r²SCAN+rVV10", "starting_structure": "a calculated one, made by putting other elements into a structure from the Materials Project or the Crystallography Open Database and relaxing it with the learned potential PET-OMat"}, "ground_state": {"method": "r²SCAN+rVV10", "program": "dft", "energy_above_hull_meV_per_atom": 42, "magnetic_order": "none"}, "notes_on_the_results": {"notes": ["The least direct gap is only 0.40 eV in r²SCAN, whose gaps are usually too narrow, so the electronic permittivity and the figures that follow from it may be too large. In our tests r²SCAN's ε∞ was 7% above measurement in GaAs, but 29% in Cu₂O, whose band edge has d states.", "Of the 1.93 that the ions add to the mean permittivity, 0.62 comes from the vibration at 229 cm⁻¹ (kinetic energy 88% Mg and 11% Te), 0.41 from that at 176 cm⁻¹ (55% Sn and 45% Te) and 0.36 from that at 134 cm⁻¹ (55% Te and 44% Ag). The lowest vibration that adds 0.1 or more is at 108 cm⁻¹ (74% Ag and 22% Te), and adds 0.17. The polar vibrations' mean frequency, weighted by what each adds and taken over inverse squares, is 165 cm⁻¹. That leaves out those under 108 cm⁻¹, which together add only 0.03.", "The lowest optical vibration's kinetic energy is 52% Te, 31% Ag and 12% Sn, and the highest one's 84% Mg and 13% Te.", "Spin–orbit coupling may invert the bands, and these values, which leave it out, could then be far off.", "The remaining notes are on the crystal's structure and ground state.", "Another structure of this formula, one from Alexandria in space group I-4, lies 8 meV per atom below the crystal."], "on_the_method": {"known_error": "In our tests against measurements, in r²SCAN, electronic permittivities over 5, in transition metals' compounds, were typically 16% too high (12 crystals), and static ones under 20 in those compounds were 13% off (10, mostly measured at room temperature)."}}, "run_times": {"this_property": ["r²SCAN+rVV10 finite-difference Γ-point phonons with their ground state (8 atoms, 147 k-points): 3.6 min on 16 vCPUs (Intel Xeon).", "r²SCAN DFPT permittivity and Born charges with their ground state (8 atoms, 147 k-points, further k-points of its own for the field's response): 4.0 min on 4 vCPUs (Intel Xeon Platinum 8375C).", "Together these used 74 vCPU-minutes."]}}